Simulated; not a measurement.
{"formula": "ScGe", "space_group": "Pnma", "property": "orbital make-up of the electronic states", "method": {"name": "r²SCAN, with Löwdin's projections of the states", "program": "our DFT code", "known_error": "In our tests on 61 crystals, our DFT code and VASP agreed within 0.05 eV on a centre and 1 point on a share nine times in ten, but another choice of orbitals often changes a share by 10 to 60% of itself, and typically moves a centre by 0.1 eV, or by 0.3 for an early metal's d and 0.7 for a metal's p."}, "notes": ["Our DFT code projects the states on free atoms' orbitals, made orthogonal by Löwdin's method, and our own script averages over energy, so counts and shares are approximate.", "A shell's centre is the mean energy of the middle 80% of its filled states, over all its element's atoms, and its marks are the means around their 10% and 90% points. Its count includes its share of the bonds, so a formally empty shell has one too.", "Energies are from the Fermi level, and states are counted down to −17 eV. A shell may have gaps between its marks, so its centre is a mean and needn't be a level. Weight in a distant band can pull a mark far out, and the centre too.", "Densities of states are of both spins, and are converged to about 5%, except beside narrow peaks and in dips. Those at the Fermi level are averaged over about 0.1 eV, so beside a steep edge they take in its tail.", "The rest of the states lies in shells that aren't named, such as most elements' outer s, or in no orbital, as between the atoms. Most metals' empty p shells aren't projected on, so their neighbours' counts and shares take in part of that weight.", "The d shell of Sc is wide enough to take in part of the neighbours' states, so its weight in the filled states and at the Fermi level can be too high."], "structure": {"cell": {"a": 7.479, "b": 3.753, "c": 5.427}, "sites": [["Sc", "4c", 0.1807, 0.25, 0.1219], ["Ge", "4c", 0.0443, 0.25, 0.6509]], "relaxed_in": "r²SCAN", "starting_structure": "a calculated one from the Alexandria database"}, "values": {"filled_shells": {"Sc 3d": {"electrons_per_atom": 1.9, "centre_eV": -1.84, "lower_mark_eV": -6.1, "upper_mark_eV": -0.3}, "Ge 4s": {"electrons_per_atom": 1.4, "centre_eV": -9.07, "lower_mark_eV": -11.4, "upper_mark_eV": -5.5}, "Ge 4p": {"electrons_per_atom": 3.1, "centre_eV": -3.14, "lower_mark_eV": -6.8, "upper_mark_eV": -1.2}}, "states_at_the_fermi_level_per_eV_per_atom": 0.42, "mean_states_per_eV_per_atom_in_ranges_from_the_fermi_level": {"−1.5 to 0 eV": 0.46, "−0.3 to 0 eV": 0.41, "0 to 0.3 eV": 0.47, "0 to 1.5 eV": 0.5}, "shares_at_the_fermi_level_percent": {"Sc 3d": 76, "Ge 4p": 18, "Ge 4s": 1, "the rest": 5}, "states_at_the_fermi_level_per_eV_per_atom_of_its_element": {"Sc 3d": 0.63, "Ge 4s": 0.008, "Ge 4p": 0.15}}, "ground_state": {"method": "r²SCAN", "program": "our DFT code", "energy_above_hull_meV_per_atom": 13, "magnetic_order": "none"}, "notes_on_the_results": {"notes": ["Within 1.5 eV of the Fermi level the density of states, per eV and atom and averaged over about 0.1 eV, is highest (0.69) at −0.65 eV. It stays above half of that from −1.18 to +0.93 eV. Within 1.5 eV of the Fermi level it is lowest (0.25) at −1.30 eV.", "The remaining notes are on the crystal's structure and ground state.", "The crystal lies 13 meV per atom above another structure of this formula, one from the Materials Project in space group Cmcm."]}, "run_times": {"this_property": ["Our DFT code, r²SCAN single point with density of states (8 atoms, 350 k-points, 1,944-point k-mesh for the density of states): 19 s on 16 vCPUs (AMD EPYC)."]}}